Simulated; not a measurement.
{"guest": "Hf", "face": "NiAl(100)", "about": "Hf in place of Al, from the face inwards. That bears on whether it gathers at the face of a growing film of NiAl, or is buried in it. The face was cut from the crystal with a = 2.88 Å, with Al outermost.", "method": "Plane-wave PAW DFT in VASP 6.6.1, with its usual datasets at 450 eV. rev-vdW-DF2 made the structures, from the proposals of the learned potential PET-MAD. RPBE, BEEF-vdW and r²SCAN+rVV10 are single points on those, with all lengths scaled to each one's own lattice. The face is an ideal one, in a small cell with no other defect, and energies are electronic unless they say otherwise. The slab is Al40Ni32, 11.5 Å thick with its lowest 24 atoms held, in a cell of 0.66 nm² by 25 Å. Its k-mesh is 3×3 for structures and 4×4 shifted for energies, which are extrapolated from a Gaussian smearing of 0.2 eV, and have a dipole correction. The slab's runs have no spin, and each state was tested for a magnet from one start in rev-vdW-DF2. Against rev-vdW-DF2's, lengths are +1.3% in RPBE, +0.7% in BEEF-vdW, -0.7% in r²SCAN+rVV10. The guest is counted from solid Hf, and the atom that it replaces from solid Al, which needn't be in equilibrium with this compound.", "search": "One Al atom was replaced in each of 3 of its planes. At each site, PET-MAD relaxed 32 starts up to 1.5 Å off the site, and DFT the lowest one or two that stayed within 2.4 Å of it and left the other atoms on theirs. Any structure in which whole planes of the film had slid was set aside, even if lower, since these values are for the unfaulted film. The guest may be lower between the atoms, on top of the face, or where a neighbour has filled the site, none of which is sought here, and nor is any barrier.", "known_errors": ["Our check against measurements, mostly quoted ones, had only lone atoms in pure metals, with no halogen and only two on a lattice site. It added the interstitials' zero-point energies. For the deepest H's energy against the enthalpy of solution in the bulk, in 14 cases (H), rev-vdW-DF2 was off by a mean 0.11 eV (24% of their mean size), and by 21% in the changes between them, which met our mark. The first figure is 42% in RPBE, 52% in BEEF-vdW and 23% in r²SCAN+rVV10. For the face's state against the deepest, beside the enthalpy of segregation, in 15 cases (C, S, Si and H), rev-vdW-DF2 was off by a mean 0.29 eV (23% of their mean size), and by 56% in the changes between them, which missed our mark. The first figure is 25% in RPBE, 25% in BEEF-vdW and 30% in r²SCAN+rVV10. Those on a lattice site were off by 0.70 eV (50%) and 0.75 eV (79%), against measurements that we had marked beforehand as weak.", "In random samples, the differences between a case's states and tops moved by a mean 0.01 eV (1% of their mean size) and at most 0.10 eV, in 174 cases, with two more k-points each way in rev-vdW-DF2. Lone atoms' formation energies then moved by a mean 0.01 eV (1% of their mean size) and at most 0.14 eV, in 171 cases. The Bader charges' grid wasn't tested.", "Our DFT code, a second code with its own datasets, differed on the energies between states and tops by a mean 0.02 eV (1% of their mean size) and at most 0.14 eV, in 122 cases, and in r²SCAN+rVV10 by a mean 0.02 eV (1% of their mean size) and at most 0.15 eV, in 122 cases. It didn't repeat the formation energies.", "On lattice sites, a larger slab moved those differences in rev-vdW-DF2 by a mean 0.11 eV (13% of their mean size) and at most 0.53 eV, in 18 cases, and the formation energies by a mean 0.09 eV (5% of their mean size) and at most 0.59 eV, in 20 cases.", "Between the atoms, a larger slab moved those differences in rev-vdW-DF2 by a mean 0.08 eV (4% of their mean size) and at most 0.37 eV, in 9 cases, and the formation energies by a mean 0.05 eV (4% of their mean size) and at most 0.20 eV, in 9 cases.", "With three times the starts, on the same potential, 1 of 119 states and 1 of 15 tops were new or over 0.05 eV lower."], "sites": [{"site_under_the_outermost_atoms_Å": 0.0, "the_guest_lies": "in the site", "formation_energy_eV": {"rev-vdW-DF2": 0.25, "RPBE": 0.16, "BEEF-vdW": 0.21, "r²SCAN+rVV10": 0.21, "range": "0.09 eV, 43% of their mean size", "signs": "agree"}, "energy_over_that_at_5.7_Å_eV": {"rev-vdW-DF2": -0.61, "RPBE": -0.69, "BEEF-vdW": -0.7, "r²SCAN+rVV10": -0.83, "range": "0.22 eV, 31% of their mean size", "signs": "agree"}, "in_rev-vdW-DF2": {"move_off_the_site_Å": 0.37, "height_over_the_clean_face's_outermost_atoms_Å": 0.37, "nearest_neighbours_Å": {"Ni": [2.64, 2.64, 2.65, 2.65], "Al": [2.93, 2.94, 2.94, 2.94, 3.22]}, "bader_charge_e": 1.09, "largest_move_of_a_film_atom_Å": 0.07, "it_and_its_neighbours_Å": "Hf 0.00 0.00 0.37; Ni 0.00 1.99 -1.37; Ni -1.99 0.00 -1.37; Ni 1.99 0.00 -1.37; Ni 0.00 -2.00 -1.37; Al -2.06 2.06 0.06; Al 2.07 2.06 0.06; Al -2.06 -2.07 0.06; Al 2.07 -2.07 0.06; Al 0.00 -0.01 -2.85"}}, {"site_under_the_outermost_atoms_Å": 2.9, "the_guest_lies": "in the site", "formation_energy_eV": {"rev-vdW-DF2": 0.61, "RPBE": 0.62, "BEEF-vdW": 0.68, "r²SCAN+rVV10": 0.79, "range": "0.18 eV, 27% of their mean size", "signs": "agree"}, "energy_over_that_at_5.7_Å_eV": {"rev-vdW-DF2": -0.24, "RPBE": -0.23, "BEEF-vdW": -0.23, "r²SCAN+rVV10": -0.25, "range": "0.02 eV, 8% of their mean size", "signs": "agree"}, "in_rev-vdW-DF2": {"move_off_the_site_Å": 0.06, "height_over_the_clean_face's_outermost_atoms_Å": -2.8, "nearest_neighbours_Å": {"Ni": [2.57, 2.57, 2.57, 2.57, 2.59, 2.59, 2.59, 2.59], "Al": [2.92, 2.92, 2.92, 2.92, 2.94, 2.95]}, "bader_charge_e": 1.31, "largest_move_of_a_film_atom_Å": 0.15, "it_and_its_neighbours_Å": "Hf 0.00 0.00 -2.80; Ni -2.08 0.00 -4.30; Ni 2.08 0.00 -4.30; Ni 0.00 -2.08 -4.30; Ni 0.00 2.08 -4.30; Ni 0.01 2.07 -1.24; Ni 2.07 0.01 -1.24; Ni -0.01 -2.08 -1.24; Ni -2.08 0.00 -1.24; Al -2.06 2.07 -2.80; Al 2.07 -2.06 -2.80; Al -2.07 -2.07 -2.80; Al 2.07 2.07 -2.80; Al 0.00 0.00 0.15; Al 0.00 0.00 -5.75"}}, {"site_under_the_outermost_atoms_Å": 5.7, "the_guest_lies": "in the site", "formation_energy_eV": {"rev-vdW-DF2": 0.85, "RPBE": 0.85, "BEEF-vdW": 0.91, "r²SCAN+rVV10": 1.05, "range": "0.20 eV, 22% of their mean size", "signs": "agree"}, "in_rev-vdW-DF2": {"move_off_the_site_Å": 0.06, "height_over_the_clean_face's_outermost_atoms_Å": -5.67, "nearest_neighbours_Å": {"Ni": [2.56, 2.56, 2.56, 2.56, 2.56, 2.56, 2.56, 2.56], "Al": [2.92, 2.92, 2.92, 2.92, 2.93, 2.94]}, "bader_charge_e": 1.31, "largest_move_of_a_film_atom_Å": 0.13, "it_and_its_neighbours_Å": "Hf 0.00 0.00 -5.67; Ni 0.00 2.09 -4.20; Ni 2.09 0.00 -4.20; Ni -2.09 0.00 -4.20; Ni 0.00 -2.09 -4.20; Ni 0.00 -2.09 -7.15; Ni -2.09 0.00 -7.15; Ni 0.00 2.09 -7.15; Ni 2.09 0.00 -7.15; Al 2.07 -2.07 -5.68; Al -2.07 -2.07 -5.68; Al -2.07 2.07 -5.68; Al 2.07 2.07 -5.68; Al 0.00 0.00 -8.60; Al 0.00 0.00 -2.73"}}], "doubts": ["Some of these results are doubtful; see the notes after them."], "notes_on_the_results": {"doubts": ["The clean slab may be a magnet, as its test with spin gave no usable energy."]}, "run_times": ["rev-vdW-DF2 single points on a crystal at several volumes in VASP, 3 runs (1 to 2 atoms): 280 to 381 s each on 16 vCPUs (AMD EPYC, Intel Xeon).", "RPBE single points on a crystal at several volumes in VASP, 3 runs (1 to 2 atoms): 19 to 37 s each on 16 vCPUs (AMD EPYC).", "BEEF-vdW single points on a crystal at several volumes in VASP, 3 runs (1 to 2 atoms): 347 to 448 s each on 16 vCPUs (AMD EPYC).", "r²SCAN+rVV10 single points on a crystal at several volumes in VASP, 3 runs (1 to 2 atoms): 86 to 334 s each on 16 vCPUs (AMD EPYC, Intel Xeon).", "a search with the learned potential PET-MAD, 4 runs (72 atoms): 48 to 55 s each on 16 vCPUs (AMD EPYC, Intel Xeon).", "rev-vdW-DF2 relaxation of a slab in VASP, with the learned potential PET-MAD choosing the steps, 5 runs (72 atoms): 341 to 740 s each on 16 vCPUs (AMD EPYC, Intel Xeon).", "rev-vdW-DF2 single point on a slab in VASP, with Bader's charges by critic2, 4 runs (72 atoms): 495 to 601 s each on 16 vCPUs (AMD EPYC, Intel Xeon).", "RPBE, BEEF-vdW and r²SCAN+rVV10 single points on a slab in VASP, 4 runs (72 atoms): 2,121 to 3,063 s each on 16 vCPUs (AMD EPYC, Intel Xeon).", "rev-vdW-DF2 test for spin in VASP, 4 runs (72 atoms): 2,422 to 8,157 s each on 16 vCPUs (AMD EPYC, Intel Xeon)."]}